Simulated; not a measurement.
{"formula": "IrF4", "space_group": "Fdd2", "property": "spontaneous polarisation and its reversal", "method": {"name": "r²SCAN, with a search for a non-polar structure from which the Berry phase could be followed, at 0 K", "program": "The DFT code, with our own scripts for that search", "known_error": "The error of these figures isn't known, since our tests against measurement counted no such run."}, "notes": ["The values leave out spin–orbit coupling.", "The remaining notes are on the crystal's structure and ground state.", "The ground state's two gaps alone don't show whether spin–orbit coupling has inverted the bands.", "With spin–orbit coupling a gap in r²SCAN is usually too narrow, unless the bands are inverted, so it needn't be nearer the real one than the gap without.", "The magnetic orders were compared without spin–orbit coupling, which is strong on Ir, and can change which is lowest.", "r²SCAN can choose the wrong magnetic order, or give one to a crystal that really has none."], "caution": "Some of these results are doubtful; see the notes after them.", "values": {"spontaneous_polarisation_μC_per_cm2": null, "switching_barrier_upper_bound_meV_per_atom": null, "polar_well_depth_upper_bound_meV_per_atom": null, "ideal_switching_field_upper_bound_MV_per_cm": null}, "structure": {"cell": {"a": 9.23, "b": 9.689, "c": 5.731}, "sites": [["Ir", "8a", 0, 0, 0], ["F", "16b", 0.1249, 0.1686, 0.9963], ["F", "16b", 0.1231, 0.4192, 0.7172]], "relaxed_in": "r²SCAN", "starting_structure": "a calculated one from the Materials Project"}, "ground_state": {"method": "r²SCAN", "program": "dft", "energy_above_hull_meV_per_atom": 0, "magnetic_order": "ferromagnetic"}, "notes_on_the_results": {"notes": ["No polarisation or barrier is given. The reference is a non-polar structure halfway to the reversed crystal, but it came out with no gap, or one under 0.15 eV, which in a magnet may be a failing of the calculation. Routes that move the atoms far, as a large turn of a group does, or that shear the cell much, as sliding layers do, aren't tried.", "Relaxed with its symmetry held, the reference has space group I-42d, and came out 899 meV per atom above the crystal.", "With its own axes and origin, it has a = 6.927 Å and c = 4.503 Å, with Ir at 4a (0, 0, 0), F at 8d (0.1004, 0.25, 0.125) and F at 8d (0.4724, 0.25, 0.125).", "The reference lies so high that it says little of how firmly the crystal is polar, and no depth is given for the polar well.", "Of six possible references that were found, DFT was given only the two that a learned potential, PET-OMat, chose after relaxing each itself. No value here is the potential's.", "The remaining notes are on the crystal's structure and ground state.", "Without a U, the gap in r²SCAN of a compound with moments on an open d shell can be several times too narrow."]}, "run_times": {"this_property": ["The learned potential PET-OMat, screening of polarisation-switching paths (10 atoms, 6 paths): 42 s on 4 vCPUs (AMD EPYC).", "r²SCAN relaxation, unconverged (10 atoms, 150 k-points, spin-polarised, 30 steps): 3.9 min on 16 vCPUs (Intel Xeon).", "r²SCAN relaxation, 4 runs (10 atoms, spin-polarised): from 42 s (280 k-points, 2 steps) to 1.8 min (144 k-points, 16 steps) on 16 vCPUs, summing to 4.4 min.", "r²SCAN single point (10 atoms, 864 k-points, spin-polarised): 61 s on 4 vCPUs (Intel Xeon).", "Together these used 2.3 vCPU-hours."]}}